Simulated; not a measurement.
{"material": "AlN with Sc on 50% of the cation sites, with the dopants in quasi-random arrangement 4, stress-free", "wanted": "its permittivity, stiffness and piezoelectric constants", "series": ["AlN with 24 Sc on cation sites, in a cell of 48 formula units, stress-free: the dopants' arrangement changes", "AlN with n Sc on cation sites, in a cell of 48 formula units, with the dopants in quasi-random arrangement 4, stress-free: the number n changes"], "method": "Plane-wave PAW DFT in our DFT code, at 0 K, in a neutral periodic cell of 48 formula units, Al24Sc24N48, with a smooth cutoff centred at 570 eV (510 in HSE06). Structures were searched with the learned potential PET-MAD, and relaxed on the forces of r²SCAN+rVV10. The cations are in one fixed quasi-random arrangement. The cell's a and c are relaxed, and it keeps its hexagonal shape. Values in r²SCAN, PBEsol, LDA and HSE06 are each relaxed again in that functional, on its own lattice. Gaps are between the last filled and the first empty level on four k-points that include Γ, after a search for lower electronic states. Optical permittivities and Born charges are by perturbation theory, on k-points that our DFT code refines. The ions' harmonic response, the stiffness and the Berry phases are by finite differences on the k-point (¼, ¼, ¼), and in HSE06 on those four points.", "definitions": "Permittivities are relative and at fixed strain, stiffnesses are at fixed field, and piezoelectric constants are the proper ones. All are those of one domain, with no part from moving walls, hopping defects or a change of phase. Axis 3 is c, from a cation to the anion that it bonds along c, and the tensors are averaged about it. d33f = e33/C33 and e31f = e31 − e33·C13/C33 are a clamped film's, kt² = e33²/(e33² + ε₀·ε33·C33), and the sound speed is the longitudinal one at open circuit. The effective polar frequency is that at which one vibration with all the Born charges' strength would give the ions' part of the permittivity. The shifts are means along axis 3, for a field or a strain along it, and linearity is tested only there. Coordinations are Hoppe's effective ones.", "known_errors": ["Mean errors of r²SCAN+rVV10 against measurements at room temperature, with marks that were set beforehand: undoped wurtzites' stiffness, 5% on 15 values (mark 10%); undoped wurtzites' piezoelectric constants, 17% on 6 values (mark 20%); undoped wurtzites' static permittivity, 8% on 5 values (mark 15%); AlScN's stiffness, 5% on 14 values (mark 10%) and 8% on 6 changes with doping (mark 50%); AlScN's piezoelectric constants e, 10% on 11 values (mark 20%) and 22% on 2 changes with doping (mark 50%); AlScN's piezoelectric constants d, 13% on 7 values (mark 30%); d33 in wurtzite alloys other than AlScN, 57% on 4 values (mark 30%), which misses; their gain in d33, 37% on 6 changes with doping (mark 50%); AlN alloys' coupling, 36% on 7 values (mark 30%) and 65% on 2 changes with doping (mark 50%), which misses; AlN alloys' sound speed, 6% on 5 values (mark 7%) and 20% on 3 changes with doping (mark 50%); AlN alloys' static permittivity, 19% on 8 values (mark 20%); wurtzites' optical permittivity, 12% on 11 values (mark 10%) and 37% on 5 changes with doping (mark 50%), which misses.", "For AlN and its alloys alone, the sizes were off by these amounts: static permittivity −35 to +15% (9 values); constants e −13 to +24% (14 values); constants d −22 to +28% (9 values); coupling −4 to +94% (7 values); stiffness −16 to +14% (19 values); optical permittivity −6 to −3% (3 values).", "Most alloys' measured values are films' or resonators', and laboratories differ by up to about half, so that error may not all be the method's. Strained films, GaN's piezoelectric constants and hosts other than AlN, GaN and ZnO weren't checked against measurements.", "Against denser k-meshes, in three alloys, the semilocal permittivities, stiffnesses and e33 moved by 0.2% at most, and the shears' e by under 2%.", "In 8 polar cells VASP, along our DFT code's patterns of shifts, differed on average by 12.6% in the ions' part of ε33, 1.2% in e33 and 0.3% in C33.", "In 12 nitride alloys, the standard deviation between two or three quasi-random arrangements was 0 to 8% in e33, 1 to 12% in d33f and 0 to 5% in ε33."], "doubts": ["Some of these results are doubtful; see the notes after them."], "phases": {"wurtzite": {"static_permittivity_33": {"r²SCAN+rVV10": 17.64, "r²SCAN": 16.82, "PBEsol": 25.83, "HSE06": 17.15}, "static_permittivity_11": {"r²SCAN+rVV10": 10.24, "r²SCAN": 10.26, "PBEsol": 11.07, "HSE06": 9.96}, "optical_permittivity_33": {"r²SCAN+rVV10": 5.7, "r²SCAN": 5.64, "PBEsol": 6.57, "HSE06": 5.34}, "optical_permittivity_11": {"r²SCAN+rVV10": 5.36, "r²SCAN": 5.32, "PBEsol": 5.93, "HSE06": 5.03}, "e33_C_per_m2": {"r²SCAN+rVV10": 3.82, "r²SCAN": 3.54, "HSE06": 3.79}, "e31_C_per_m2": {"r²SCAN+rVV10": -0.9, "r²SCAN": -0.83, "HSE06": -0.87}, "e15_C_per_m2": {"r²SCAN+rVV10": -0.12, "r²SCAN": -0.13, "HSE06": -0.12}, "d33_pm_per_V": {"r²SCAN+rVV10": 98.2, "r²SCAN": 81.3, "HSE06": 105.7}, "d31_pm_per_V": {"r²SCAN+rVV10": -32.2, "r²SCAN": -26.9, "HSE06": -34.6}, "d15_pm_per_V": {"r²SCAN+rVV10": -1.1, "r²SCAN": -1.1, "HSE06": -1.0}, "d33f_pm_per_V": {"r²SCAN+rVV10": 29.33, "r²SCAN": 26.44, "HSE06": 29.82}, "e31f_C_per_m2": {"r²SCAN+rVV10": -4.99, "r²SCAN": -4.44, "HSE06": -5.02}, "thickness_coupling_kt2_percent": {"r²SCAN+rVV10": 41.8, "r²SCAN": 38.6, "HSE06": 42.6}, "C33_GPa": {"r²SCAN+rVV10": 130, "r²SCAN": 134, "HSE06": 127}, "C11_GPa": {"r²SCAN+rVV10": 286, "r²SCAN": 284, "HSE06": 288}, "C12_GPa": {"r²SCAN+rVV10": 167, "r²SCAN": 160, "HSE06": 163}, "C13_GPa": {"r²SCAN+rVV10": 139, "r²SCAN": 136, "HSE06": 139}, "C44_GPa": {"r²SCAN+rVV10": 118, "r²SCAN": 113, "HSE06": 119}, "sound_speed_along_c_km_per_s": {"r²SCAN+rVV10": 8.03, "r²SCAN": 7.95, "HSE06": 7.99}, "gap_eV": {"r²SCAN+rVV10": 2.95, "r²SCAN": 3.17, "PBEsol": 1.72, "HSE06": 3.86}, "lattice_constants_A": {"r²SCAN+rVV10": [3.382, 4.822], "r²SCAN": [3.375, 4.882], "PBEsol": [3.431, 4.599], "HSE06": [3.379, 4.84]}, "no_value": {"PBEsol": "It's unstable against some strain, so nothing that rests on its stiffness is given.", "LDA": "It flattened into the non-polar layered structure. It ended with a mean buckling of -0.01 Å, 24 columns flat, and its atoms 0.12 Å rms sideways from their sites."}, "what_explains_them_in_r²SCAN+rVV10": {"c_over_a": 1.426, "mean_u": 0.4201, "least_and_most_buckling_of_a_column_A": [0.22, 0.53], "volume_per_cation_site_A3": 23.88, "density_g_per_cm3": 3.475, "by_element": {"Al": {"coordination": 3.9, "bond_A": 1.915, "bader_charge_e": 2.49, "born_charge_11_33_e": [2.68, 2.85], "shift_against_N_pm_per_MV_per_cm": 0.38, "shift_against_N_pm_per_percent_of_strain": 1.62}, "Sc": {"coordination": 4.1, "bond_A": 2.095, "bader_charge_e": 1.88, "born_charge_11_33_e": [3.06, 3.35], "shift_against_N_pm_per_MV_per_cm": 0.61, "shift_against_N_pm_per_percent_of_strain": 2.41}, "N": {"coordination": 3.8, "bond_A": 1.984, "bader_charge_e": -2.19, "born_charge_11_33_e": [-2.87, -3.1]}}, "largest_shear_stress_that_the_held_shape_leaves_GPa": 0.3, "effective_polar_frequency_11_33_per_cm": [592, 408], "ions'_part_of_the_permittivity_33": {"linear": 11.94, "between fields of ±1 MV/cm": 11.93}, "with_the_ions_clamped": {"e33_C_per_m2": -0.38, "C33_GPa": 321}, "ions'_part_of_e33_C_per_m2": {"linear": 4.2, "between strains of ±0.5%": 4.21}}}}, "changes": {"from": "AlN with Sc on 50% of the cation sites, stress-free", "the wurtzite phase's static permittivity along c": {"r²SCAN+rVV10": -0.53, "r²SCAN": -0.2, "HSE06": -0.56, "methods_agree_on_the_sign": "yes"}, "the wurtzite phase's e33, in C/m²": {"r²SCAN+rVV10": -0.12, "r²SCAN": -0.06, "HSE06": -0.12, "methods_agree_on_the_sign": "yes"}, "the wurtzite phase's d33 with its plane clamped, in pm/V": {"r²SCAN+rVV10": -2.6, "r²SCAN": -1.27, "HSE06": -2.56, "methods_agree_on_the_sign": "yes"}, "the wurtzite phase's thickness coupling kt², in %": {"r²SCAN+rVV10": -2.1, "r²SCAN": -1.2, "HSE06": -2.1, "methods_agree_on_the_sign": "yes"}, "the wurtzite phase's C33, in GPa": {"r²SCAN+rVV10": 6, "r²SCAN": 4, "HSE06": 6, "methods_agree_on_the_sign": "yes"}}, "r²SCAN+rVV10_structure_of_the_wurtzite_phase": {"cell_A": [[10.146, 0.0, 0.0], [0.0, 11.715, 0.0], [0.0, 0.0, 9.645]], "fractional_positions": {"Al": "0.0007 0.9971 0.0031; 0.9974 0.1624 0.2614; 0.1671 0.4249 0.2674; 0.9923 0.9987 0.5087; 0.0034 0.1570 0.7498; 0.1616 0.7574 0.0123; 0.0012 0.6704 0.2552; 0.1619 0.9224 0.2549; 0.9966 0.6783 0.7550; 0.1504 0.9138 0.7567; 0.4959 0.2484 0.5165; 0.3247 0.1569 0.7622; 0.4990 0.7492 0.0010; 0.3302 0.6654 0.2608; 0.3371 0.5044 0.5116; 0.5090 0.7472 0.5093; 0.5122 0.9088 0.7640; 0.6714 0.9914 0.0088; 0.8350 0.2486 0.5157; 0.8404 0.4231 0.7607; 0.8404 0.7564 0.9995; 0.8329 0.7561 0.5116; 0.6763 0.6767 0.7589; 0.8347 0.9144 0.7611", "Sc": "0.1558 0.2494 0.0016; 0.1653 0.2437 0.4874; 0.1627 0.4128 0.7339; 0.0059 0.5121 0.9941; 0.9955 0.5072 0.4958; 0.1593 0.7575 0.4832; 0.3271 0.9863 0.9831; 0.4999 0.2464 0.9830; 0.3313 0.1630 0.2386; 0.4920 0.4183 0.2509; 0.3335 0.9963 0.5070; 0.5013 0.4194 0.7392; 0.3278 0.5127 0.9913; 0.4921 0.9052 0.2380; 0.3290 0.6833 0.7378; 0.8370 0.2385 0.9817; 0.6698 0.1671 0.2511; 0.8437 0.4086 0.2388; 0.6675 0.9893 0.4905; 0.6678 0.1562 0.7361; 0.6696 0.5075 0.9905; 0.6717 0.6720 0.2425; 0.8486 0.9146 0.2408; 0.6741 0.5032 0.4975", "N": "0.0169 0.0101 0.1977; 0.1516 0.2609 0.2321; 0.9799 0.1560 0.4586; 0.1782 0.4250 0.4726; 0.9926 0.9970 0.7049; 0.1660 0.2296 0.7089; 0.0026 0.1469 0.9427; 0.1658 0.4170 0.9470; 0.0151 0.5106 0.2217; 0.1655 0.7540 0.2194; 0.9819 0.6767 0.4498; 0.1520 0.9322 0.4507; 0.9898 0.5152 0.7185; 0.1470 0.7617 0.6962; 0.0032 0.6857 0.9512; 0.1453 0.9084 0.9515; 0.3198 0.9895 0.2037; 0.5008 0.2507 0.1989; 0.3483 0.1671 0.4561; 0.4926 0.4119 0.4826; 0.3328 0.9892 0.7323; 0.4830 0.2386 0.7200; 0.3248 0.1607 0.9638; 0.4980 0.4228 0.9585; 0.3167 0.5086 0.2131; 0.4847 0.7333 0.1952; 0.3481 0.6631 0.4643; 0.4946 0.8996 0.4542; 0.3316 0.5091 0.7118; 0.5178 0.7540 0.7072; 0.3261 0.6918 0.9535; 0.5167 0.9075 0.9642; 0.6684 0.9937 0.2127; 0.8471 0.2362 0.1976; 0.6652 0.1758 0.4836; 0.8369 0.4011 0.4575; 0.6703 0.9810 0.7082; 0.8491 0.2580 0.7173; 0.6661 0.1453 0.9561; 0.8394 0.4164 0.9626; 0.6692 0.4987 0.2182; 0.8518 0.7445 0.1917; 0.6728 0.6807 0.4605; 0.8458 0.9100 0.4563; 0.6836 0.5115 0.7235; 0.8355 0.7556 0.7107; 0.6716 0.6850 0.9594; 0.8361 0.9178 0.9636"}}, "notes_on_the_results": {"doubts": ["In PBEsol the wurtzite cell would deform if it were wholly free, so its permittivity is only that of a held cell."]}, "run_times": ["one phase's search with PET-MAD, and its r²SCAN+rVV10 relaxations in our DFT code, 2 runs (96 atoms): 155 to 220 s each on 8 vCPUs (AMD EPYC).", "r²SCAN+rVV10 relaxations and responses to fields and strains, for 1 phase, in our DFT code (96 atoms): 988 s on 16 vCPUs (AMD EPYC).", "the phases relaxed again in r²SCAN, in our DFT code, with steps from PET-MAD (96 atoms): 87 s on 8 vCPUs (AMD EPYC).", "r²SCAN relaxations and responses to fields and strains, for 1 phase, in our DFT code (96 atoms): 1,519 s on 16 vCPUs (Intel Xeon).", "the phases relaxed again in PBEsol, in our DFT code, with steps from PET-MAD (96 atoms): 59 s on 8 vCPUs (AMD EPYC).", "PBEsol relaxations and responses to fields and strains, for 1 phase, in our DFT code (96 atoms): 1,263 s on 16 vCPUs (AMD EPYC).", "the phases relaxed again in LDA, in our DFT code, with steps from PET-MAD (96 atoms): 127 s on 8 vCPUs (AMD EPYC).", "HSE06 relaxations and responses to fields and strains, for 1 phase, in our DFT code (96 atoms): 145 s on one H200."]}